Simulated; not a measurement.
{"formula": "BaAu2Si", "space_group": "I-42d", "property": "electric field gradients and quadrupole couplings", "method": {"name": "r²SCAN", "program": "dft", "known_error": "These runs use's own PAW data, which differ from the ground state's."}, "notes": ["The gradients are for atoms at rest. Vzz is the tensor's principal value of largest size. A coupling is the size of eQVzz/h, for the isotope's tabulated quadrupole moment Q (Stone, IAEA, INDC(NDS)-0833, 2021).", "Spin–orbit coupling is left out, which can move the gradients at and beside Au. In our tests it moved some heavy elements' by next to nothing, and Bi's in Bi₂Se₃ by over half."], "caution": "Some of these results are doubtful; see the notes after them.", "structure": {"cell": {"a": 5.419, "c": 15.891}, "sites": [["Ba", "4a", 0, 0, 0], ["Au", "8d", 0.4386, 0.25, 0.125], ["Si", "4b", 0, 0, 0.5]], "relaxed_in": "r²SCAN", "starting_structure": "a calculated one from the Alexandria database"}, "values": {"sites": {"Ba": {"Vzz_1e21_V_per_m2": 7.93, "asymmetry": 0.0, "isotope": "137Ba", "quadrupole_coupling_size_MHz": 45.2, "highest_NQR_line_MHz": 22.6}, "Au": {"Vzz_1e21_V_per_m2": -43.5, "asymmetry": 0.61, "Vzz_axis": "towards a neighbouring Si", "isotope": "197Au", "quadrupole_coupling_size_MHz": 576, "highest_NQR_line_MHz": 305}, "Si": {"Vzz_1e21_V_per_m2": -1.45, "asymmetry": 0.0}}}, "ground_state": {"method": "r²SCAN", "program": "dft", "energy_above_hull_meV_per_atom": 86, "magnetic_order": "none"}, "notes_on_the_results": {"notes": ["By Löwdin's projections in the DFT code, Au's d orbitals hold 9.64 electrons, and dxy + dx²−y² − (dxz + dyz)/2 − dz² is +0.14, with z along the axis of Vzz. These counts move charge from anions to cations, so they compare only between sites with like neighbours, and to about 0.03 electron. A positive imbalance makes Vzz more positive, but uneven p orbitals, which aren't counted, often outweigh it.", "The gradient at Au is less sure than the known error says. Those of linear gold(I) were 11 to 38% too small, and those of square-planar gold(III) up to 1.9 mm/s off, most of all where the measured one is near zero.", "At Ba and Si, a coarser mesh of k-points may change the gradient by up to a quarter, or by 0.04 × 10²¹ V/m² where it is small.", "The remaining notes are on the crystal's structure and ground state.", "The ground state's bands, in r²SCAN, touch or overlap only slightly, and that functional can close a real gap."]}, "run_times": {"this_property": ["r²SCAN single point with electric field gradients (8 atoms, 1,728 k-points): 71 s on 4 vCPUs (Intel Xeon).", "r²SCAN single point with electric field gradients on a coarser k-mesh as a check (8 atoms, 800 k-points): 64 s on 4 vCPUs (Intel Xeon).", "r²SCAN single point (8 atoms, 392 k-points): 32 s on 4 vCPUs (Intel Xeon).", "Together these used 11 vCPU-minutes."]}}